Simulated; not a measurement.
{"formula": "Sc4Hf2Al3N3", "space_group": "C2/c", "property": "plasma frequency and Fermi velocity", "method": {"name": "r²SCAN", "program": "The DFT code and BoltzTraP2 26.3.1", "known_error": "In our tests on 28 metals, its plasma frequencies missed the measured ones by 13% in the median and were mostly too high, most of all in the magnets Fe and FeSn, at 1.7 and 2.6 times the measured."}, "notes": ["BoltzTraP2 interpolated the bands from 1214 irreducible k-points. The sums over the Fermi surface are at 300 K, without spin–orbit coupling. The plasma frequency is Drude's, unscreened. All electrons are taken to have one mean free path λ, which isn't calculated. Correlations that make electrons heavier are left out."], "structure": {"cell": {"a": 9.63, "b": 5.562, "c": 14.68, "beta": 102.68}, "sites": [["Sc", "8f", 0.112, 0.0798, 0.0867], ["Sc", "8f", 0.2194, 0.0857, 0.4133], ["Hf", "8f", 0.0573, 0.4148, 0.9162], ["Al", "4e", 0, 0.9003, 0.25], ["Al", "8f", 0.1583, 0.425, 0.2494], ["N", "4c", 0.25, 0.25, 0], ["N", "8f", 0.0816, 0.2552, 0.5]], "relaxed_in": "r²SCAN", "starting_structure": "a calculated one from the Open Quantum Materials Database"}, "values": {"plasma_frequency_eV": 3.37, "rms_fermi_velocity_1e5_m_per_s": 4.38, "resistivity_times_mean_free_path_1e-16_ohm_m2": 20.3, "lowest_plasma_frequency_eV": 1.68, "highest_plasma_frequency_eV": 3.99, "resistivity_times_mean_free_path_along_best_axis_1e-16_ohm_m2": 15.0, "resistivity_times_mean_free_path_along_worst_axis_1e-16_ohm_m2": 60.9}, "ground_state": {"method": "r²SCAN", "program": "dft", "energy_above_hull_meV_per_atom": 119, "magnetic_order": "none"}, "notes_on_the_results": {"notes": ["The plasma frequency is 3.99 eV along b, 3.91 along a and 1.68 normal to the ab plane, with a root mean square of 3.37. On their own k-mesh, these sums have 0.36 states per eV and atom at the Fermi level.", "The resistivity times λ is 15.0 × 10⁻¹⁶ Ω m² along b, 15.4 along a and 60.9 normal to the ab plane, with a harmonic mean of 20.3."]}, "run_times": {"this_property": ["r²SCAN single point with band energies, 7 runs (24 atoms, 120 k-points): from 28 s (bands at 61 k-points) to 4.5 min (bands at 1,214 k-points) on 16 vCPUs, summing to 11 min.", "BoltzTraP2, band interpolation and Boltzmann transport, 4 runs (24 atoms, 8 bands): from 5 s (61 irreducible k-points) to 9 s (1,214 irreducible k-points) on 4 vCPUs (AMD EPYC), summing to 24 s.", "Together these used 2.9 vCPU-hours."]}}